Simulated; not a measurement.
{"formula": "CuNiSe2", "space_group": "P-1", "property": "magnetic ground state among collinear orders", "method": {"name": "r²SCAN", "program": "dft", "known_error": "On metals of V to Ni other than oxides and halides in our tests, it told rightly whether a magnet has a net moment or is an antiferromagnet in 82 of 96, made strong magnets' net moments 14% too large on average, and gave moments to 13 of 22 that have no magnetic order. Its competing phases and elements may have used any of our builds. Put on one zero, their energies agreed within 0.13 meV per atom in nine of ten, but about one magnetic run in fifty ended in another state."}, "notes": ["The moments are spins alone, and a site's is that within a sphere whose radius is about 0.4 of its atom's shortest bond.", "A label such as Se1 counts that element's sites, in the structure's order.", "Plain r²SCAN's moments in the antiferromagnetic metals that we tested were about right where the measured ones are large, but 1 to 2 μB too high where those are about 2 μB or less. Plain r²SCAN also gives moments, small or large, to many metals that have no magnetic order.", "Without a U, r²SCAN can turn an insulating sulfide or selenide with moments into a metal, as r²SCAN did GaV₄S₈ in our tests, though most such metals had no gap in HSE06 either."], "caution": "Some of these results are doubtful; see the notes after them.", "values": {"magnetic_order": "antiferromagnetic", "kind_of_order_is_decided_in_this_method": true, "net_moment_μB_per_formula_unit": 0.0, "site_moments_μB": {"Ni": [0.55, -0.55], "Se1": [0.05, -0.05]}, "list_of_orders": [{"order": "spins opposed in all of the Ni–Ni pairs at 3.25 Å, all at 3.54 Å and none at 3.64 Å (0.3 μB on Ni)", "energy_meV_per_magnetic_atom": -1.2}, {"order": "the ground state's order (spins opposed in all of the Ni–Ni pairs at 3.25 Å, none at 3.54 Å and none at 3.64 Å)", "energy_meV_per_magnetic_atom": -1.0}, {"order": "no moments", "energy_meV_per_magnetic_atom": 0}]}, "structure": {"cell": {"a": 3.974, "b": 6.114, "c": 6.201, "alpha": 102.29, "beta": 95.37, "gamma": 99.6}, "sites": [["Cu", "2i", 0.0029, 0.12, 0.203], ["Ni", "2i", 0.3307, 0.5304, 0.2342], ["Se", "2i", 0.1275, 0.2844, 0.8735], ["Se", "2i", 0.4317, 0.7419, 0.6079]], "relaxed_in": "r²SCAN", "starting_structure": "a calculated one from the Alexandria database"}, "ground_state": {"method": "r²SCAN", "program": "dft", "energy_above_hull_meV_per_atom": 33}, "notes_on_the_results": {"notes": ["By their coarse meshes of k-points, the list's energies can be several meV off.", "Spins are opposed in all of the Ni–Ni pairs at 3.29 Å and in none at 3.56 Å. The spins form alternating (−1 1 1) layers, 3.0 Å apart. DFT often gives a metal weak moments that the real one lacks, so this one's may not be real.", "This is the lowest state found from 18 collinear starts. The list's distances and energies, per Ni, are from rougher runs with fewer k-points, on the structure relaxed from parallel spins. With the two compared states relaxed and with the full k-points, this state lies 4.2 meV per Ni below the state without moments. The order that is lowest in the list has no final run to set against this one, so the pattern of the opposed spins is in doubt."]}}